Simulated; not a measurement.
{"material": "Ti₃AlC₂ on Ga₂AsP(001)", "family": "metallic compounds on III–V and II–VI semiconductors", "design": {"semiconductor": "Ga2AsP", "face": "(001)", "contact": "Ti3AlC2"}, "name": "Ti₃AlC₂ on Ga₂AsP(001)", "semiconductor": "Ga2AsP", "semiconductor_face": "(001)", "contact": "Ti3AlC2", "contact_structure": "MAX phase", "contact_space_group": "P6_3/mmc", "spin": "none, so any magnetic order is left out", "terminating_element": null, "segregated_element": null, "method": "Periodic cells of alternating semiconductor and contact, each with two interfaces and its own orientation of the contact, which takes the strain. The learned potential PET-MAD chose each cell's endings and arrangement. Our DFT code then relaxed all but the semiconductor's middle in r²SCAN (PAW, 480 eV). A barrier joins r²SCAN's Fermi level to the bulk's HSE06 band edges through the electrostatic potential in that middle, with spin–orbit coupling in the valence edge. It and the interface energy are means of the cell's two interfaces. The interface energy is against the bulk semiconductor and the strained contact, whose strain energy is the learned potential's, at the chemical potentials given, which are in the middle of any range that is left free, and against the pure element for any added atoms. That with no reservoir has each cell at the potentials that favour it least, of those that the two crystals allow. A relaxation has settled once its forces are under 0.12 eV/Å and the next step promises under 0.03 eV, or once they are under 0.35 eV/Å and two steps have gained under 0.03 eV.", "check_against_measurements": {"summary": "This method failed its comparison with measurements on such contacts. Against 47 published barriers of cleanly laid contacts on III–V crystals, nearly all pure metals and two on an antimony-covered face, it was 0.30 eV off (root mean square), and 0.19 eV too low on average. The difference between two contacts on one crystal was 0.22 eV off, which is worse than the 0.17 eV of predicting none, though the difference between two semiconductors under one metal did beat that. These compounds, the ordered alloys and interface energies are unchecked. So these values are this method's, and aren't known to be a real contact's.", "properties": {}}, "notes": ["across this face the ordered alloy is a stack of pure planes, and each face is tried with only three of its four endings, so which parent compound's layer the contact meets, and a surplus of up to a plane, needn't be a preference", "arsenic's chemical potential is against its layers as r²SCAN relaxed them, which lie much further apart than in grey arsenic", "every interface is clean and at 0 K; the search lets the outer 3 to 4 Å of each crystal mix, which for a reactive metal can take up most or all of the contact, as that may be only 11 Å thick", "the search is short and can miss the lowest arrangement, and the barriers have no image lowering or band bending", "the k-mesh is shifted to leave out the zone's centre, so states at a band's very edge aren't sampled; a negative barrier means that the Fermi level lies in the band, and its size is rough", "VASP supplied the band edges' small steps from the k-mesh to the true extrema, and the spin–orbit shift", "Ga₂AsP is an ordered crystal, which stands for the alloy with equal parts"], "caution": "Some of these results are doubtful; see the notes after them.", "electron_barrier_eV": 0.75, "hole_barrier_eV": 1.06, "hse06_band_gap_eV": 1.81, "interface_energy_J_per_m2": -0.74, "interface_energy_with_no_reservoir_J_per_m2": 1.56, "values_are": "means over the cells", "cells_without_a_result": 0, "barrier_standard_error_eV": 0.1, "barrier_standard_error_is": "from the 0.14 eV by which such a contact's cells usually scatter", "chemical_potentials_against_the_elements_eV": {"Ga": -0.32, "As": -0.64, "P": -0.64, "Ti": -0.62, "Al": -1.86, "C": -0.93}, "cells": [{"contact_face": "(0001)", "contact_strains_percent": [4.6, -2.5], "area_angstrom2": 108.1, "formula": "C52Al13As35Ga63P35Ti79", "electron_barrier_eV": 0.76, "hole_barrier_eV": 1.05, "interface_energy_J_per_m2": -0.91, "rough_electron_barriers_at_the_semiconductors_upper_and_lower_faces_from_the_field_in_its_middle_eV": [0.67, 0.84], "k_mesh": [6, 2, 1], "largest_force_eV_per_angstrom": 0.088, "relaxation_settled": true, "thickest_mixed_layer_angstrom": 0.5, "contact_atoms": 144, "contact_atoms_over_3.6_angstrom_from_the_semiconductors": 95, "structure_from_the_learned_potential": {"lattice_angstrom": [[3.93, 3.931, 0.0], [-15.722, 11.792, 0.0], [-6.93, 3.051, 42.984]], "species": ["Ti", "Ti", "Ti", "Ti", "Ti", "Ti", "Ti", "Ti", "Ti", "Ti", "Ti", "Ti", "Ti", "C", "C", "C", "C", "C", "C", "C", "C", "C", "C", "C", "C", "C", "Ti", "Ti", "Ti", "Ti", "Ti", "Ti", "Ti", "Ti", "Ti", "Ti", "Ti", "Ti", "Ti", "P", "P", "P", "P", "P", "P", "P", "Ga", "Ti", "Ga", "Ga", "Ga", "Ga", "Ga", "Ga", "As", "As", "As", "As", "As", "As", "As", "Ga", "Ga", "Ga", "Ga", "Ga", "Ga", "Ga", "P", "P", "P", "P", "P", "P", "P", "Ga", "Ga", "Ga", "Ga", "Ga", "Ga", "Ga", "As", "As", "As", "As", "As", "As", "As", "Ga", "Ga", "Ga", "Ga", "Ga", "Ga", "Ga", "P", "P", "P", "P", "P", "P", "P", "Ga", "Ga", "Ga", "Ga", "Ga", "Ga", "Ga", "As", "As", "As", "As", "As", "As", "As", "Ga", "Ga", "Ga", "Ga", "Ga", "Ga", "Ga", "P", "P", "P", "P", "P", "P", "P", "Ga", "Ga", "Ga", "Ga", "Ga", "Ga", "Ga", "As", "As", "As", "As", "As", "As", "As", "Ga", "Ga", "Ga", "Ga", "Ga", "Ga", "Ga", "P", "P", "P", "P", "P", "P", "P", "Ga", "Ga", "Ga", "Ga", "Ga", "Ga", "Ga", "As", "As", "As", "As", "As", "As", "As", "Ti", "Ti", "Ti", "Ti", "Ti", "Ti", "Ti", "Ti", "Ti", "Ti", "Ti", "Ti", "Ti", "C", "C", "C", "C", "C", "C", "C", "C", "C", "C", "C", "C", "C", "Ti", "Ti", "Ti", "Ti", "Ti", "Ti", "Ti", "Ti", "Ti", "Ti", "Ti", "Ti", "Ti", "C", "C", "C", "C", "C", "C", "C", "C", "C", "C", "C", "C", "C", "Ti", "Ti", "Ti", "Ti", "Ti", "Ti", "Ti", "Ti", "Ti", "Ti", "Ti", "Ti", "Ti", "Al", "Al", "Al", "Al", "Al", "Al", "Al", "Al", "Al", "Al", "Al", "Al", "Al", "Ti", "Ti", "Ti", "Ti", "Ti", "Ti", "Ti", "Ti", "Ti", "Ti", "Ti", "Ti", "Ti", "C", "C", "C", "C", "C", "C", "C", "C", "C", "C", "C", "C", "C"], "cartesian_positions_angstrom": [[-8.838, 7.363, -17.491], [-0.689, 7.055, -17.484], [-6.746, 5.262, -17.484], [-12.176, 14.616, -17.487], [-10.962, 9.512, -17.482], [-5.812, 8.292, -17.474], [-7.922, 10.415, -17.477], [-10.052, 12.519, -17.479], [-3.703, 6.175, -17.473], [0.516, 1.929, -17.474], [1.4, 4.941, -17.468], [-1.591, 4.048, -17.465], [-13.074, 11.609, -17.47], [-2.405, 7.481, -16.245], [1.794, 3.23, -16.249], [-6.619, 11.709, -16.241], [-14.782, 12.008, -16.199], [-3.307, 4.44, -16.17], [-5.416, 6.579, -16.169], [-11.778, 12.921, -16.177], [-7.532, 8.692, -16.163], [-1.207, 2.316, -16.165], [-9.653, 10.835, -16.164], [-12.628, 9.886, -16.153], [-4.5, 9.586, -16.101], [-0.296, 5.346, -16.093], [-9.296, 9.071, -15.207], [-5.063, 4.819, -15.19], [3.12, 4.468, -15.172], [-7.091, 7.02, -15.124], [-2.874, 2.747, -15.126], [-8.332, 12.09, -15.118], [-10.401, 14.223, -15.109], [-13.507, 13.37, -15.098], [-2.013, 5.77, -15.084], [-6.201, 9.998, -15.075], [-4.094, 7.86, -15.067], [-11.387, 11.3, -15.054], [0.086, 3.583, -15.034], [-5.921, 8.13, -13.234], [-2.062, 7.624, -13.231], [-9.863, 7.794, -13.221], [-1.937, 4.045, -13.214], [-13.395, 11.679, -13.186], [-9.956, 12.383, -13.179], [1.841, 3.626, -13.166], [0.352, 1.424, -12.966], [-11.693, 14.396, -12.685], [-3.982, 3.983, -11.941], [-7.899, 11.859, -11.896], [-7.897, 7.891, -11.865], [-3.98, 7.885, -11.844], [-0.086, 3.996, -11.709], [-11.67, 11.725, -11.604], [0.017, 1.863, -10.511], [-7.905, 9.873, -10.458], [-3.985, 5.906, -10.444], [-7.846, 5.923, -10.432], [-0.013, 6.004, -10.423], [-11.736, 9.752, -10.293], [-11.784, 13.838, -10.29], [-5.905, 9.843, -9.023], [-1.97, 1.946, -9.026], [-1.998, 5.911, -9.001], [1.926, 1.954, -8.968], [-5.912, 5.896, -8.961], [-9.766, 9.808, -8.898], [-9.808, 13.753, -8.887], [-1.95, 3.924, -7.671], [-5.897, 7.878, -7.65], [1.948, 3.934, -7.643], [-1.977, 7.857, -7.63], [-9.807, 7.832, -7.609], [-13.762, 11.803, -7.595], [-9.81, 11.777, -7.582], [-11.79, 11.795, -6.257], [-7.841, 7.858, -6.271], [-7.839, 11.792, -6.257], [-3.924, 3.927, -6.291], [-3.938, 7.866, -6.278], [-0.018, 0.0, -6.271], [-0.009, 3.938, -6.28], [-11.791, 13.758, -4.842], [-7.861, 9.827, -4.842], [-11.791, 9.827, -4.842], [-3.93, 5.896, -4.842], [-3.93, 9.827, -4.842], [0.0, 1.965, -4.842], [0.0, 5.896, -4.842], [-13.756, 13.758, -3.402], [-9.826, 9.827, -3.402], [-9.826, 13.758, -3.402], [-5.896, 5.896, -3.402], [-5.896, 9.827, -3.402], [-1.965, 1.965, -3.402], [-1.965, 5.896, -3.402], [-13.756, 11.792, -2.06], [-9.826, 7.862, -2.06], [-9.826, 11.792, -2.06], [-1.965, 7.862, -2.06], [-5.896, 7.862, -2.06], [1.965, 3.931, -2.06], [-1.965, 3.931, -2.06], [-11.791, 11.792, -0.719], [-7.861, 7.862, -0.719], [-7.861, 11.792, -0.719], [-3.93, 3.931, -0.719], [-3.93, 7.862, -0.719], [0.0, 0.0, -0.719], [0.0, 3.931, -0.719], [-11.791, 13.758, 0.719], [-7.861, 9.827, 0.719], [-11.791, 9.827, 0.719], [-3.93, 5.896, 0.719], [-3.93, 9.827, 0.719], [0.0, 1.965, 0.719], [0.0, 5.896, 0.719], [-13.756, 13.758, 2.159], [-9.826, 9.827, 2.159], [-9.826, 13.758, 2.159], [-5.896, 5.896, 2.159], [-5.896, 9.827, 2.159], [-1.965, 1.965, 2.159], [-1.965, 5.896, 2.159], [-13.756, 11.792, 3.501], [-9.826, 7.862, 3.501], [-9.826, 11.792, 3.501], [-1.965, 7.862, 3.501], [-5.896, 7.862, 3.501], [1.965, 3.931, 3.501], [-1.965, 3.931, 3.501], [-11.791, 11.792, 4.842], [-7.861, 7.862, 4.842], [-7.861, 11.792, 4.842], [-3.93, 3.931, 4.842], [-3.93, 7.862, 4.842], [0.0, 0.0, 4.842], [0.0, 3.931, 4.842], [-11.785, 13.758, 6.28], [-7.855, 9.827, 6.293], [-11.796, 9.82, 6.282], [-3.924, 5.896, 6.291], [-3.946, 9.826, 6.288], [0.003, 1.965, 6.279], [-0.006, 5.898, 6.282], [-1.966, 1.973, 7.7], [-13.75, 13.764, 7.704], [-5.904, 5.901, 7.703], [-9.831, 9.821, 7.708], [-9.826, 13.741, 7.721], [-1.959, 5.898, 7.735], [-5.899, 9.822, 7.75], [-13.741, 11.793, 9.038], [1.953, 3.944, 9.044], [-1.967, 7.884, 9.061], [-9.83, 7.88, 9.08], [-1.95, 3.912, 9.073], [-9.858, 11.768, 9.072], [-5.905, 7.833, 9.09], [-11.79, 15.714, 10.319], [-7.888, 11.791, 10.37], [-3.928, 3.918, 10.374], [-3.925, 7.849, 10.395], [0.011, 3.938, 10.416], [-7.871, 7.856, 10.429], [-11.817, 11.808, 10.428], [0.207, 1.897, 11.857], [-11.729, 13.841, 11.86], [-0.034, 5.917, 11.872], [-3.693, 5.88, 11.877], [-11.992, 9.787, 11.877], [-4.075, 9.785, 11.884], [-7.72, 9.876, 11.887], [-8.028, 11.833, 13.831], [-13.193, 13.094, 13.829], [-1.694, 5.516, 13.837], [-5.897, 9.707, 13.844], [-3.829, 7.625, 13.845], [-0.444, 0.343, 13.843], [-10.1, 13.904, 13.849], [-4.674, 4.604, 13.871], [-8.92, 8.848, 13.885], [0.378, 3.379, 13.905], [-2.563, 2.409, 13.92], [-11.076, 10.909, 13.934], [-6.819, 6.656, 13.944], [-6.312, 11.427, 14.864], [-2.091, 7.21, 14.865], [-14.467, 11.716, 14.859], [2.136, 2.976, 14.877], [-2.979, 4.163, 14.889], [-7.217, 8.407, 14.918], [-9.329, 10.528, 14.92], [-11.461, 12.653, 14.919], [-5.079, 6.289, 14.944], [0.03, 5.101, 14.972], [-0.842, 2.044, 14.972], [-4.186, 9.321, 14.994], [-12.333, 9.608, 14.99], [-11.852, 14.354, 16.21], [-7.614, 10.127, 16.224], [-3.381, 5.892, 16.225], [-12.765, 11.34, 16.22], [-9.726, 12.245, 16.222], [-5.491, 8.014, 16.23], [-0.371, 6.801, 16.229], [0.851, 1.645, 16.226], [1.762, 4.674, 16.228], [-1.267, 3.782, 16.231], [-6.404, 4.97, 16.236], [-8.536, 7.101, 16.236], [-10.64, 9.2, 16.236], [-10.142, 13.95, 17.51], [-11.047, 10.924, 17.515], [3.471, 4.27, 17.513], [-13.159, 13.044, 17.509], [-2.582, 2.459, 17.517], [0.445, 3.363, 17.518], [-4.692, 4.578, 17.519], [-1.672, 5.486, 17.518], [-6.815, 6.691, 17.521], [-3.787, 7.598, 17.522], [-8.927, 8.811, 17.52], [-5.907, 9.718, 17.521], [-8.021, 11.832, 17.52], [-11.44, 12.646, 18.572], [-12.349, 9.625, 18.577], [2.166, 2.97, 18.574], [-14.463, 11.737, 18.572], [0.051, 5.086, 18.578], [-0.858, 2.062, 18.576], [-2.067, 7.203, 18.582], [-2.974, 4.178, 18.578], [-4.184, 9.321, 18.584], [-5.093, 6.296, 18.58], [-6.302, 11.436, 18.583], [-7.208, 8.412, 18.579], [-9.327, 10.531, 18.577], [-11.83, 14.373, 20.865], [-12.74, 11.348, 20.866], [1.776, 4.697, 20.866], [0.869, 1.673, 20.866], [-0.344, 6.811, 20.867], [-1.248, 3.788, 20.867], [-6.396, 4.996, 20.87], [-3.37, 5.904, 20.867], [-8.512, 7.112, 20.872], [-5.489, 8.019, 20.869], [-10.626, 9.23, 20.87], [-7.604, 10.136, 20.869], [-9.716, 12.256, 20.866], [-11.435, 12.65, 23.152], [-12.344, 9.623, 23.158], [2.173, 2.98, 23.152], [-14.458, 11.746, 23.158], [0.053, 5.092, 23.154], [-0.85, 2.068, 23.155], [-2.073, 7.202, 23.155], [-2.974, 4.182, 23.151], [-4.193, 9.315, 23.16], [-5.098, 6.295, 23.151], [-6.305, 11.435, 23.162], [-7.212, 8.41, 23.157], [-9.323, 10.531, 23.153], [-10.129, 13.956, 24.218], [-11.043, 10.929, 24.215], [3.476, 4.277, 24.216], [-13.151, 13.047, 24.216], [-2.572, 2.468, 24.214], [0.451, 3.374, 24.213], [-4.698, 4.57, 24.21], [-1.668, 5.484, 24.215], [-6.821, 6.687, 24.217], [-3.798, 7.592, 24.214], [-8.929, 8.804, 24.22], [-5.908, 9.713, 24.223], [-8.024, 11.83, 24.22]]}, "structure_relaxed_in_r2scan": {"lattice_angstrom": [[3.93, 3.931, 0.0], [-15.722, 11.792, 0.0], [-6.945, 3.071, 42.944]], "species": ["Ti", "Ti", "Ti", "Ti", "Ti", "Ti", "Ti", "Ti", "Ti", "Ti", "Ti", "Ti", "Ti", "C", "C", "C", "C", "C", "C", "C", "C", "C", "C", "C", "C", "C", "Ti", "Ti", "Ti", "Ti", "Ti", "Ti", "Ti", "Ti", "Ti", "Ti", "Ti", "Ti", "Ti", "P", "P", "P", "P", "P", "P", "P", "Ga", "Ti", "Ga", "Ga", "Ga", "Ga", "Ga", "Ga", "As", "As", "As", "As", "As", "As", "As", "Ga", "Ga", "Ga", "Ga", "Ga", "Ga", "Ga", "P", "P", "P", "P", "P", "P", "P", "Ga", "Ga", "Ga", "Ga", "Ga", "Ga", "Ga", "As", "As", "As", "As", "As", "As", "As", "Ga", "Ga", "Ga", "Ga", "Ga", "Ga", "Ga", "P", "P", "P", "P", "P", "P", "P", "Ga", "Ga", "Ga", "Ga", "Ga", "Ga", "Ga", "As", "As", "As", "As", "As", "As", "As", "Ga", "Ga", "Ga", "Ga", "Ga", "Ga", "Ga", "P", "P", "P", "P", "P", "P", "P", "Ga", "Ga", "Ga", "Ga", "Ga", "Ga", "Ga", "As", "As", "As", "As", "As", "As", "As", "Ga", "Ga", "Ga", "Ga", "Ga", "Ga", "Ga", "P", "P", "P", "P", "P", "P", "P", "Ga", "Ga", "Ga", "Ga", "Ga", "Ga", "Ga", "As", "As", "As", "As", "As", "As", "As", "Ti", "Ti", "Ti", "Ti", "Ti", "Ti", "Ti", "Ti", "Ti", "Ti", "Ti", "Ti", "Ti", "C", "C", "C", "C", "C", "C", "C", "C", "C", "C", "C", "C", "C", "Ti", "Ti", "Ti", "Ti", "Ti", "Ti", "Ti", "Ti", "Ti", "Ti", "Ti", "Ti", "Ti", "C", "C", "C", "C", "C", "C", "C", "C", "C", "C", "C", "C", "C", "Ti", "Ti", "Ti", "Ti", "Ti", "Ti", "Ti", "Ti", "Ti", "Ti", "Ti", "Ti", "Ti", "Al", "Al", "Al", "Al", "Al", "Al", "Al", "Al", "Al", "Al", "Al", "Al", "Al", "Ti", "Ti", "Ti", "Ti", "Ti", "Ti", "Ti", "Ti", "Ti", "Ti", "Ti", "Ti", "Ti", "C", "C", "C", "C", "C", "C", "C", "C", "C", "C", "C", "C", "C"], "cartesian_positions_angstrom": [[-8.827, 7.352, -17.463], [-0.672, 7.038, -17.456], [-6.714, 5.244, -17.463], [-12.162, 14.605, -17.488], [-10.946, 9.486, -17.465], [-5.799, 8.273, -17.452], [-7.909, 10.394, -17.464], [-10.045, 12.505, -17.477], [-3.69, 6.155, -17.46], [0.529, 1.906, -17.48], [1.425, 4.927, -17.472], [-1.574, 4.021, -17.454], [-13.069, 11.586, -17.477], [-2.373, 7.477, -16.234], [1.825, 3.212, -16.247], [-6.596, 11.707, -16.223], [-14.77, 12.004, -16.198], [-3.28, 4.414, -16.165], [-5.4, 6.556, -16.167], [-11.763, 12.901, -16.197], [-7.516, 8.664, -16.148], [-1.192, 2.296, -16.177], [-9.637, 10.821, -16.177], [-12.633, 9.867, -16.166], [-4.496, 9.568, -16.097], [-0.282, 5.324, -16.107], [-9.267, 9.073, -15.19], [-5.029, 4.804, -15.166], [3.134, 4.459, -15.175], [-7.072, 6.983, -15.113], [-2.844, 2.716, -15.115], [-8.313, 12.087, -15.129], [-10.405, 14.202, -15.121], [-13.474, 13.34, -15.126], [-2.005, 5.752, -15.107], [-6.212, 9.983, -15.086], [-4.074, 7.831, -15.094], [-11.366, 11.256, -15.104], [0.125, 3.569, -15.082], [-5.911, 8.116, -13.225], [-2.11, 7.665, -13.225], [-9.868, 7.813, -13.209], [-1.963, 4.062, -13.208], [-13.434, 11.69, -13.158], [-9.997, 12.378, -13.222], [1.844, 3.686, -13.158], [0.37, 1.474, -12.972], [-11.681, 14.413, -12.712], [-4.011, 4.039, -11.956], [-7.947, 11.846, -11.942], [-7.903, 7.913, -11.865], [-3.997, 7.901, -11.822], [-0.087, 4.049, -11.714], [-11.695, 11.743, -11.598], [-0.001, 1.928, -10.506], [-7.91, 9.886, -10.448], [-3.99, 5.929, -10.417], [-7.855, 5.944, -10.418], [-0.025, 6.052, -10.421], [-11.745, 9.742, -10.315], [-11.783, 13.832, -10.262], [-5.916, 9.852, -9.014], [-1.966, 1.956, -9.029], [-1.994, 5.922, -8.991], [1.918, 1.955, -8.976], [-5.921, 5.901, -8.948], [-9.785, 9.806, -8.907], [-9.807, 13.739, -8.9], [-1.957, 3.932, -7.663], [-5.902, 7.884, -7.641], [1.938, 3.938, -7.641], [-1.981, 7.867, -7.616], [-9.811, 7.84, -7.602], [-13.77, 11.798, -7.599], [-9.809, 11.774, -7.578], [-11.798, 11.796, -6.273], [-7.847, 7.858, -6.276], [-7.845, 11.789, -6.264], [-3.922, 3.928, -6.297], [-3.943, 7.866, -6.283], [-0.024, -0.002, -6.286], [-0.01, 3.938, -6.29], [-11.791, 13.758, -4.842], [-7.861, 9.827, -4.842], [-11.791, 9.827, -4.842], [-3.93, 5.896, -4.842], [-3.93, 9.827, -4.842], [0.0, 1.965, -4.842], [0.0, 5.896, -4.842], [-13.756, 13.758, -3.402], [-9.826, 9.827, -3.402], [-9.826, 13.758, -3.402], [-5.896, 5.896, -3.402], [-5.896, 9.827, -3.402], [-1.965, 1.965, -3.402], [-1.965, 5.896, -3.402], [-13.756, 11.792, -2.06], [-9.826, 7.862, -2.06], [-9.826, 11.792, -2.06], [-1.965, 7.862, -2.06], [-5.896, 7.862, -2.06], [1.965, 3.931, -2.06], [-1.965, 3.931, -2.06], [-11.791, 11.792, -0.719], [-7.861, 7.862, -0.719], [-7.861, 11.792, -0.719], [-3.93, 3.931, -0.719], [-3.93, 7.862, -0.719], [0.0, 0.0, -0.719], [0.0, 3.931, -0.719], [-11.791, 13.758, 0.719], [-7.861, 9.827, 0.719], [-11.791, 9.827, 0.719], [-3.93, 5.896, 0.719], [-3.93, 9.827, 0.719], [0.0, 1.965, 0.719], [0.0, 5.896, 0.719], [-13.756, 13.758, 2.159], [-9.826, 9.827, 2.159], [-9.826, 13.758, 2.159], [-5.896, 5.896, 2.159], [-5.896, 9.827, 2.159], [-1.965, 1.965, 2.159], [-1.965, 5.896, 2.159], [-13.756, 11.792, 3.501], [-9.826, 7.862, 3.501], [-9.826, 11.792, 3.501], [-1.965, 7.862, 3.501], [-5.896, 7.862, 3.501], [1.965, 3.931, 3.501], [-1.965, 3.931, 3.501], [-11.791, 11.792, 4.842], [-7.861, 7.862, 4.842], [-7.861, 11.792, 4.842], [-3.93, 3.931, 4.842], [-3.93, 7.862, 4.842], [0.0, 0.0, 4.842], [0.0, 3.931, 4.842], [-11.784, 13.757, 6.28], [-7.85, 9.826, 6.291], [-11.794, 9.82, 6.28], [-3.922, 5.896, 6.287], [-3.944, 9.826, 6.284], [0.003, 1.963, 6.279], [-0.004, 5.897, 6.278], [-1.968, 1.964, 7.708], [-13.75, 13.755, 7.714], [-5.904, 5.893, 7.704], [-9.827, 9.812, 7.711], [-9.823, 13.741, 7.729], [-1.956, 5.892, 7.739], [-5.893, 9.819, 7.758], [-13.74, 11.788, 9.053], [1.952, 3.935, 9.048], [-1.96, 7.879, 9.059], [-9.817, 7.874, 9.087], [-1.95, 3.908, 9.07], [-9.851, 11.762, 9.065], [-5.9, 7.825, 9.086], [-11.793, 15.707, 10.341], [-7.884, 11.782, 10.372], [-3.92, 3.913, 10.396], [-3.92, 7.83, 10.397], [0.008, 3.925, 10.427], [-7.851, 7.842, 10.46], [-11.801, 11.794, 10.449], [0.149, 1.897, 11.864], [-11.734, 13.822, 11.857], [-0.026, 5.898, 11.86], [-3.67, 5.88, 11.881], [-12.008, 9.763, 11.88], [-4.075, 9.748, 11.885], [-7.703, 9.881, 11.889], [-8.044, 11.846, 13.871], [-13.167, 13.081, 13.865], [-1.683, 5.505, 13.86], [-5.908, 9.701, 13.878], [-3.837, 7.63, 13.871], [-0.455, 0.365, 13.876], [-10.111, 13.907, 13.879], [-4.674, 4.617, 13.879], [-8.921, 8.849, 13.89], [0.393, 3.393, 13.905], [-2.549, 2.421, 13.915], [-11.077, 10.913, 13.934], [-6.824, 6.667, 13.946], [-6.32, 11.431, 14.872], [-2.09, 7.212, 14.863], [-14.472, 11.724, 14.865], [2.145, 2.974, 14.883], [-2.985, 4.171, 14.887], [-7.226, 8.417, 14.923], [-9.334, 10.526, 14.925], [-11.45, 12.661, 14.932], [-5.087, 6.298, 14.948], [0.05, 5.115, 14.958], [-0.834, 2.065, 14.98], [-4.177, 9.336, 14.987], [-12.327, 9.625, 14.991], [-11.848, 14.362, 16.216], [-7.615, 10.13, 16.226], [-3.377, 5.895, 16.219], [-12.759, 11.339, 16.223], [-9.729, 12.245, 16.23], [-5.496, 8.016, 16.232], [-0.365, 6.804, 16.217], [0.857, 1.656, 16.224], [1.761, 4.687, 16.228], [-1.262, 3.784, 16.226], [-6.407, 4.985, 16.23], [-8.532, 7.102, 16.229], [-10.642, 9.212, 16.233], [-10.144, 13.953, 17.508], [-11.048, 10.927, 17.522], [3.467, 4.273, 17.505], [-13.162, 13.043, 17.502], [-2.581, 2.464, 17.513], [0.446, 3.367, 17.514], [-4.697, 4.577, 17.504], [-1.674, 5.487, 17.503], [-6.816, 6.695, 17.521], [-3.788, 7.598, 17.512], [-8.934, 8.808, 17.513], [-5.912, 9.72, 17.512], [-8.026, 11.83, 17.514], [-11.446, 12.651, 18.571], [-12.356, 9.62, 18.577], [2.168, 2.968, 18.574], [-14.466, 11.743, 18.572], [0.045, 5.09, 18.569], [-0.859, 2.062, 18.572], [-2.068, 7.204, 18.573], [-2.978, 4.186, 18.569], [-4.192, 9.318, 18.576], [-5.091, 6.296, 18.573], [-6.306, 11.439, 18.58], [-7.214, 8.416, 18.575], [-9.326, 10.528, 18.58], [-11.806, 14.393, 20.853], [-12.727, 11.378, 20.853], [1.79, 4.716, 20.848], [0.893, 1.687, 20.851], [-0.329, 6.836, 20.847], [-1.238, 3.814, 20.846], [-6.378, 5.014, 20.848], [-3.35, 5.922, 20.848], [-8.496, 7.141, 20.854], [-5.479, 8.045, 20.848], [-10.608, 9.246, 20.857], [-7.582, 10.155, 20.856], [-9.705, 12.282, 20.854], [-11.438, 12.647, 23.132], [-12.351, 9.628, 23.133], [2.17, 2.97, 23.129], [-14.454, 11.739, 23.134], [0.048, 5.088, 23.117], [-0.857, 2.064, 23.125], [-2.078, 7.201, 23.118], [-2.981, 4.175, 23.114], [-4.196, 9.318, 23.119], [-5.107, 6.29, 23.116], [-6.305, 11.434, 23.136], [-7.215, 8.41, 23.13], [-9.331, 10.526, 23.133], [-10.136, 13.952, 24.202], [-11.046, 10.929, 24.198], [3.474, 4.277, 24.188], [-13.156, 13.045, 24.201], [-2.577, 2.459, 24.182], [0.445, 3.369, 24.182], [-4.699, 4.569, 24.177], [-1.673, 5.484, 24.181], [-6.827, 6.686, 24.19], [-3.803, 7.596, 24.173], [-8.933, 8.803, 24.196], [-5.914, 9.713, 24.193], [-8.023, 11.832, 24.189]]}}, {"contact_face": "(0001)", "contact_strains_percent": [4.6, 0.6], "area_angstrom2": 77.2, "formula": "C54Al18As20Ga43P25Ti83", "electron_barrier_eV": 0.74, "hole_barrier_eV": 1.07, "interface_energy_J_per_m2": -0.58, "rough_electron_barriers_at_the_semiconductors_upper_and_lower_faces_from_the_field_in_its_middle_eV": [0.81, 0.67], "depth_of_the_deepest_atom_whose_bonding_differs_from_the_bulks_angstrom": 4.2, "k_mesh": [6, 2, 1], "largest_force_eV_per_angstrom": 0.099, "relaxation_settled": true, "thickest_mixed_layer_angstrom": 1.4, "contact_atoms": 155, "contact_atoms_over_3.6_angstrom_from_the_semiconductors": 117, "structure_from_the_learned_potential": {"lattice_angstrom": [[3.93, 3.931, 0.0], [-11.791, 7.861, 0.0], [-3.251, 3.615, 49.378]], "species": ["Ti", "Ti", "Ti", "Ti", "Ti", "Ti", "Ti", "Ti", "Ti", "C", "C", "C", "C", "C", "C", "C", "C", "C", "Ti", "Ti", "Ti", "Ti", "Ti", "Ti", "Ti", "Ti", "Ti", "P", "P", "P", "P", "P", "Ti", "Ga", "Ga", "Ga", "Ga", "Ga", "As", "As", "As", "As", "As", "Ga", "Ga", "Ga", "Ga", "Ga", "P", "P", "P", "P", "P", "Ga", "Ga", "Ga", "Ga", "Ga", "As", "As", "As", "As", "As", "Ga", "Ga", "Ga", "Ga", "Ga", "P", "P", "P", "P", "P", "Ga", "Ga", "Ga", "Ga", "Ga", "As", "As", "As", "As", "As", "Ga", "Ga", "Ga", "Ga", "Ga", "P", "P", "P", "P", "P", "Ga", "Ga", "Ga", "Ga", "Ga", "As", "As", "As", "As", "As", "Ga", "Ga", "Ga", "Ga", "Ti", "Ga", "Ga", "Ga", "Ga", "P", "P", "P", "P", "P", "Ti", "Ti", "Ti", "Ti", "Ti", "Ti", "Ti", "Ti", "Ti", "C", "C", "C", "C", "C", "C", "C", "C", "C", "Ti", "Ti", "Ti", "Ti", "Ti", "Ti", "Ti", "Ti", "Ti", "C", "C", "C", "C", "C", "C", "C", "C", "C", "Ti", "Ti", "Ti", "Ti", "Ti", "Ti", "Ti", "Ti", "Ti", "Al", "Al", "Al", "Al", "Al", "Al", "Al", "Al", "Al", "Ti", "Ti", "Ti", "Ti", "Ti", "Ti", "Ti", "Ti", "Ti", "C", "C", "C", "C", "C", "C", "C", "C", "C", "Ti", "Ti", "Ti", "Ti", "Ti", "Ti", "Ti", "Ti", "Ti", "C", "C", "C", "C", "C", "C", "C", "C", "C", "Ti", "Ti", "Ti", "Ti", "Ti", "Ti", "Ti", "Ti", "Ti", "Al", "Al", "Al", "Al", "Al", "Al", "Al", "Al", "Al", "Ti", "Ti", "Ti", "Ti", "Ti", "Ti", "Ti", "Ti", "Ti", "C", "C", "C", "C", "C", "C", "C", "C", "C"], "cartesian_positions_angstrom": [[-2.975, 8.386, -17.423], [-3.856, 5.307, -17.422], [-0.777, 6.17, -17.409], [-9.065, 6.627, -17.408], [-6.043, 7.497, -17.41], [-1.658, 3.124, -17.394], [0.502, 0.939, -17.38], [1.395, 4.0, -17.379], [-8.222, 9.661, -17.384], [-5.163, 4.009, -16.197], [-9.501, 8.342, -16.162], [-2.092, 4.866, -16.132], [-6.476, 9.22, -16.134], [-4.276, 7.066, -16.132], [3.126, 3.563, -16.082], [-7.334, 6.199, -16.069], [0.085, 2.68, -16.046], [0.938, 5.764, -16.05], [-2.506, 6.65, -15.168], [-6.871, 10.978, -15.124], [-4.768, 8.81, -15.096], [-3.426, 3.623, -15.09], [-5.598, 5.789, -15.061], [1.844, 2.206, -15.04], [-0.364, 4.387, -15.025], [-1.301, 1.399, -14.992], [-7.771, 7.934, -14.979], [-5.723, 4.011, -13.225], [1.733, 3.875, -13.186], [-5.769, 7.539, -13.201], [-1.855, 3.49, -13.173], [-9.987, 8.297, -13.168], [-5.891, 9.893, -12.451], [-0.23, 0.132, -11.91], [-7.865, 7.898, -11.992], [-3.716, 7.792, -11.912], [-3.831, 3.848, -11.852], [-0.058, 3.933, -11.719], [-7.905, 5.907, -10.498], [-7.81, 9.868, -10.498], [-3.86, 5.861, -10.45], [-0.039, 1.956, -10.335], [-0.028, 5.898, -10.337], [-5.849, 5.895, -9.036], [1.957, 1.954, -8.976], [-1.995, 1.961, -8.906], [-5.888, 9.838, -8.94], [-1.977, 5.896, -8.914], [-5.899, 7.847, -7.669], [-5.916, 3.96, -7.64], [-9.796, 7.866, -7.63], [1.979, 3.904, -7.616], [-1.978, 3.929, -7.59], [-7.842, 7.859, -6.266], [-3.944, 3.938, -6.262], [-3.935, 7.866, -6.273], [0.008, 0.002, -6.265], [-0.002, 3.925, -6.26], [-7.861, 9.827, -4.842], [-3.93, 5.896, -4.842], [-7.861, 5.896, -4.842], [0.0, 1.965, -4.842], [0.0, 5.896, -4.842], [-9.826, 9.827, -3.402], [-5.896, 5.896, -3.402], [-5.896, 9.827, -3.402], [-1.965, 1.965, -3.402], [-1.965, 5.896, -3.402], [-9.826, 7.862, -2.06], [-5.896, 3.931, -2.06], [-5.896, 7.862, -2.06], [1.965, 3.931, -2.06], [-1.965, 3.931, -2.06], [-7.861, 7.862, -0.719], [-3.93, 3.931, -0.719], [-3.93, 7.862, -0.719], [0.0, 0.0, -0.719], [0.0, 3.931, -0.719], [-7.861, 9.827, 0.719], [-3.93, 5.896, 0.719], [-7.861, 5.896, 0.719], [0.0, 1.965, 0.719], [0.0, 5.896, 0.719], [-9.826, 9.827, 2.159], [-5.896, 5.896, 2.159], [-5.896, 9.827, 2.159], [-1.965, 1.965, 2.159], [-1.965, 5.896, 2.159], [-9.826, 7.862, 3.501], [-5.896, 3.931, 3.501], [-5.896, 7.862, 3.501], [1.965, 3.931, 3.501], [-1.965, 3.931, 3.501], [-7.861, 7.862, 4.842], [-3.93, 3.931, 4.842], [-3.93, 7.862, 4.842], [0.0, 0.0, 4.842], [0.0, 3.931, 4.842], [-7.781, 9.905, 6.272], [-3.992, 5.857, 6.225], [-7.819, 5.894, 6.53], [-0.196, 1.991, 6.293], [0.058, 5.825, 6.435], [-5.934, 8.409, 7.128], [-9.846, 9.721, 7.508], [-2.062, 5.841, 7.618], [-5.719, 5.489, 7.904], [3.692, 4.12, 8.067], [0.747, 5.736, 8.871], [-8.45, 6.032, 9.11], [-0.598, 2.507, 9.265], [-7.02, 8.494, 9.286], [-2.362, 4.184, 9.253], [-10.028, 7.969, 9.324], [-1.751, 7.504, 9.288], [-4.866, 6.98, 9.48], [2.192, 3.156, 9.51], [-6.195, 5.498, 11.136], [-7.562, 10.66, 11.182], [-3.143, 6.352, 11.15], [-3.994, 3.283, 11.159], [1.178, 1.906, 11.265], [-8.464, 7.612, 11.307], [2.078, 4.96, 11.257], [-0.962, 4.157, 11.307], [-5.346, 8.476, 11.331], [-4.46, 5.011, 12.225], [-0.132, 0.585, 12.304], [-1.391, 5.916, 12.277], [-8.849, 9.363, 12.33], [-3.564, 8.06, 12.282], [-2.274, 2.824, 12.301], [-5.817, 10.24, 12.344], [-6.66, 7.169, 12.331], [0.776, 3.686, 12.347], [-1.837, 7.638, 13.545], [-7.949, 5.87, 13.585], [-7.102, 8.932, 13.598], [-2.727, 4.582, 13.567], [-10.176, 8.041, 13.603], [2.511, 3.24, 13.599], [-4.902, 6.726, 13.579], [-0.549, 2.369, 13.599], [0.345, 5.461, 13.584], [2.073, 4.999, 14.873], [1.195, 1.935, 14.879], [-4.032, 3.263, 14.849], [-0.983, 4.132, 14.855], [-6.211, 5.433, 14.854], [-3.156, 6.313, 14.844], [-8.409, 7.609, 14.874], [-5.343, 8.482, 14.862], [-7.538, 10.668, 14.884], [0.76, 3.693, 15.911], [-0.112, 0.629, 15.922], [-1.411, 5.879, 15.893], [-2.288, 2.826, 15.905], [-3.593, 8.054, 15.897], [-4.464, 5.003, 15.898], [-5.779, 10.23, 15.914], [-6.651, 7.179, 15.908], [-8.846, 9.357, 15.92], [0.332, 5.448, 18.181], [-0.541, 2.39, 18.186], [-1.845, 7.625, 18.178], [-2.718, 4.576, 18.18], [-7.956, 5.872, 18.183], [-4.899, 6.752, 18.18], [-10.146, 8.057, 18.189], [-7.086, 8.931, 18.187], [2.513, 3.257, 18.188], [0.767, 3.692, 20.459], [-0.106, 0.634, 20.459], [-1.415, 5.876, 20.459], [-2.289, 2.819, 20.458], [-3.598, 8.058, 20.459], [-4.471, 5.002, 20.458], [-5.782, 10.241, 20.459], [-6.655, 7.184, 20.459], [-8.84, 9.368, 20.459], [2.075, 4.999, 21.502], [1.202, 1.941, 21.503], [-4.038, 3.252, 21.502], [-0.982, 4.125, 21.502], [-6.221, 5.434, 21.502], [-3.164, 6.308, 21.502], [-8.404, 7.617, 21.503], [-5.347, 8.491, 21.502], [-7.532, 10.675, 21.503], [0.33, 5.439, 22.782], [-0.543, 2.382, 22.782], [-1.852, 7.622, 22.782], [-2.726, 4.565, 22.782], [-7.966, 5.874, 22.782], [-4.909, 6.748, 22.782], [-10.15, 8.058, 22.782], [-7.093, 8.932, 22.782], [2.514, 3.255, 22.782], [0.769, 3.693, 24.062], [-0.104, 0.636, 24.062], [-1.414, 5.877, 24.062], [-2.288, 2.82, 24.062], [-3.596, 8.059, 24.062], [-4.47, 5.003, 24.062], [-5.78, 10.243, 24.062], [-6.653, 7.186, 24.062], [-8.838, 9.37, 24.062], [2.075, 5.001, 25.105], [1.202, 1.944, 25.106], [-4.038, 3.253, 25.106], [-0.982, 4.128, 25.106], [-6.22, 5.436, 25.106], [-3.164, 6.31, 25.106], [-8.404, 7.62, 25.105], [-5.347, 8.493, 25.106], [-7.531, 10.678, 25.105], [0.319, 5.433, 27.386], [-0.556, 2.379, 27.381], [-1.858, 7.61, 27.388], [-2.737, 4.557, 27.388], [-7.969, 5.861, 27.382], [-4.912, 6.736, 27.386], [-10.156, 8.049, 27.377], [-7.097, 8.921, 27.38], [2.507, 3.253, 27.379], [2.069, 5.002, 29.657], [1.197, 1.938, 29.642], [-4.044, 3.242, 29.671], [-0.994, 4.123, 29.663], [-6.222, 5.424, 29.663], [-3.168, 6.297, 29.671], [-8.406, 7.607, 29.647], [-5.348, 8.483, 29.656], [-7.533, 10.672, 29.648], [0.764, 3.686, 30.691], [-0.11, 0.631, 30.688], [-1.424, 5.87, 30.717], [-2.294, 2.814, 30.708], [-3.598, 8.044, 30.711], [-4.479, 4.99, 30.721], [-5.782, 10.238, 30.689], [-6.652, 7.174, 30.696], [-8.844, 9.367, 30.683]]}, "structure_relaxed_in_r2scan": {"lattice_angstrom": [[3.93, 3.931, 0.0], [-11.791, 7.861, 0.0], [-3.269, 3.651, 49.453]], "species": ["Ti", "Ti", "Ti", "Ti", "Ti", "Ti", "Ti", "Ti", "Ti", "C", "C", "C", "C", "C", "C", "C", "C", "C", "Ti", "Ti", "Ti", "Ti", "Ti", "Ti", "Ti", "Ti", "Ti", "P", "P", "P", "P", "P", "Ti", "Ga", "Ga", "Ga", "Ga", "Ga", "As", "As", "As", "As", "As", "Ga", "Ga", "Ga", "Ga", "Ga", "P", "P", "P", "P", "P", "Ga", "Ga", "Ga", "Ga", "Ga", "As", "As", "As", "As", "As", "Ga", "Ga", "Ga", "Ga", "Ga", "P", "P", "P", "P", "P", "Ga", "Ga", "Ga", "Ga", "Ga", "As", "As", "As", "As", "As", "Ga", "Ga", "Ga", "Ga", "Ga", "P", "P", "P", "P", "P", "Ga", "Ga", "Ga", "Ga", "Ga", "As", "As", "As", "As", "As", "Ga", "Ga", "Ga", "Ga", "Ti", "Ga", "Ga", "Ga", "Ga", "P", "P", "P", "P", "P", "Ti", "Ti", "Ti", "Ti", "Ti", "Ti", "Ti", "Ti", "Ti", "C", "C", "C", "C", "C", "C", "C", "C", "C", "Ti", "Ti", "Ti", "Ti", "Ti", "Ti", "Ti", "Ti", "Ti", "C", "C", "C", "C", "C", "C", "C", "C", "C", "Ti", "Ti", "Ti", "Ti", "Ti", "Ti", "Ti", "Ti", "Ti", "Al", "Al", "Al", "Al", "Al", "Al", "Al", "Al", "Al", "Ti", "Ti", "Ti", "Ti", "Ti", "Ti", "Ti", "Ti", "Ti", "C", "C", "C", "C", "C", "C", "C", "C", "C", "Ti", "Ti", "Ti", "Ti", "Ti", "Ti", "Ti", "Ti", "Ti", "C", "C", "C", "C", "C", "C", "C", "C", "C", "Ti", "Ti", "Ti", "Ti", "Ti", "Ti", "Ti", "Ti", "Ti", "Al", "Al", "Al", "Al", "Al", "Al", "Al", "Al", "Al", "Ti", "Ti", "Ti", "Ti", "Ti", "Ti", "Ti", "Ti", "Ti", "C", "C", "C", "C", "C", "C", "C", "C", "C"], "cartesian_positions_angstrom": [[-2.95, 8.366, -17.404], [-3.836, 5.298, -17.396], [-0.769, 6.159, -17.382], [-9.051, 6.615, -17.402], [-6.014, 7.489, -17.399], [-1.645, 3.106, -17.361], [0.526, 0.932, -17.361], [1.412, 3.991, -17.354], [-8.208, 9.648, -17.371], [-5.162, 3.981, -16.169], [-9.492, 8.327, -16.138], [-2.088, 4.851, -16.118], [-6.457, 9.195, -16.125], [-4.254, 7.059, -16.131], [3.151, 3.551, -16.062], [-7.304, 6.188, -16.074], [0.095, 2.68, -16.027], [0.959, 5.755, -16.031], [-2.508, 6.621, -15.118], [-6.845, 10.949, -15.111], [-4.736, 8.809, -15.087], [-3.43, 3.61, -15.061], [-5.566, 5.771, -15.063], [1.854, 2.216, -15.02], [-0.356, 4.388, -15.014], [-1.269, 1.366, -14.982], [-7.772, 7.897, -14.989], [-5.666, 3.995, -13.202], [1.733, 3.885, -13.158], [-5.697, 7.528, -13.215], [-1.842, 3.533, -13.157], [-10.135, 8.357, -13.17], [-5.83, 9.938, -12.563], [-0.261, 0.114, -11.832], [-7.874, 7.958, -12.153], [-3.694, 7.813, -11.922], [-3.788, 3.876, -11.837], [-0.059, 3.942, -11.703], [-7.897, 5.948, -10.516], [-7.842, 9.836, -10.486], [-3.858, 5.884, -10.437], [-0.048, 1.974, -10.293], [-0.016, 5.915, -10.32], [-5.876, 5.909, -9.052], [1.972, 1.932, -8.969], [-1.994, 1.969, -8.878], [-5.886, 9.828, -8.99], [-1.979, 5.911, -8.909], [-5.906, 7.851, -7.667], [-5.916, 3.972, -7.636], [-9.808, 7.845, -7.626], [1.973, 3.9, -7.609], [-1.98, 3.945, -7.576], [-7.849, 7.856, -6.284], [-3.954, 3.94, -6.27], [-3.945, 7.867, -6.292], [0.009, -0.002, -6.278], [0.002, 3.924, -6.268], [-7.861, 9.827, -4.842], [-3.93, 5.896, -4.842], [-7.861, 5.896, -4.842], [0.0, 1.965, -4.842], [0.0, 5.896, -4.842], [-9.826, 9.827, -3.402], [-5.896, 5.896, -3.402], [-5.896, 9.827, -3.402], [-1.965, 1.965, -3.402], [-1.965, 5.896, -3.402], [-9.826, 7.862, -2.06], [-5.896, 3.931, -2.06], [-5.896, 7.862, -2.06], [1.965, 3.931, -2.06], [-1.965, 3.931, -2.06], [-7.861, 7.862, -0.719], [-3.93, 3.931, -0.719], [-3.93, 7.862, -0.719], [0.0, 0.0, -0.719], [0.0, 3.931, -0.719], [-7.861, 9.827, 0.719], [-3.93, 5.896, 0.719], [-7.861, 5.896, 0.719], [0.0, 1.965, 0.719], [0.0, 5.896, 0.719], [-9.826, 9.827, 2.159], [-5.896, 5.896, 2.159], [-5.896, 9.827, 2.159], [-1.965, 1.965, 2.159], [-1.965, 5.896, 2.159], [-9.826, 7.862, 3.501], [-5.896, 3.931, 3.501], [-5.896, 7.862, 3.501], [1.965, 3.931, 3.501], [-1.965, 3.931, 3.501], [-7.861, 7.862, 4.842], [-3.93, 3.931, 4.842], [-3.93, 7.862, 4.842], [0.0, 0.0, 4.842], [0.0, 3.931, 4.842], [-7.954, 9.861, 6.2], [-4.084, 5.884, 6.264], [-7.781, 5.864, 6.264], [-0.185, 1.945, 6.244], [-0.006, 5.853, 6.463], [-5.954, 9.575, 7.431], [-9.914, 9.877, 7.617], [-2.144, 5.914, 7.671], [-5.893, 5.633, 7.947], [3.679, 4.366, 8.305], [0.78, 5.86, 8.942], [-8.526, 6.12, 9.404], [-0.597, 2.674, 9.375], [-6.918, 8.414, 9.32], [-2.38, 4.291, 9.366], [-10.036, 8.105, 9.495], [-1.775, 7.596, 9.346], [-4.937, 6.981, 9.619], [2.354, 3.141, 9.674], [-6.201, 5.526, 11.292], [-7.53, 10.735, 11.331], [-3.155, 6.406, 11.248], [-4.02, 3.347, 11.252], [1.171, 1.986, 11.397], [-8.46, 7.704, 11.451], [2.073, 5.018, 11.354], [-0.971, 4.214, 11.413], [-5.369, 8.509, 11.475], [-4.474, 5.058, 12.353], [-0.14, 0.657, 12.441], [-1.399, 5.964, 12.372], [-8.852, 9.434, 12.469], [-3.582, 8.106, 12.404], [-2.283, 2.878, 12.395], [-5.804, 10.298, 12.485], [-6.677, 7.215, 12.468], [0.776, 3.759, 12.453], [-1.856, 7.672, 13.645], [-7.962, 5.913, 13.707], [-7.109, 8.989, 13.725], [-2.744, 4.626, 13.656], [-10.184, 8.101, 13.724], [2.503, 3.301, 13.703], [-4.904, 6.769, 13.688], [-0.554, 2.428, 13.7], [0.334, 5.522, 13.675], [2.057, 5.052, 14.986], [1.18, 1.987, 14.994], [-4.047, 3.303, 14.95], [-0.998, 4.175, 14.966], [-6.225, 5.47, 14.97], [-3.169, 6.35, 14.947], [-8.418, 7.656, 15.009], [-5.357, 8.524, 14.993], [-7.548, 10.72, 15.008], [0.749, 3.744, 16.025], [-0.126, 0.68, 16.041], [-1.428, 5.921, 16.005], [-2.303, 2.876, 16.016], [-3.599, 8.089, 16.016], [-4.478, 5.036, 16.012], [-5.788, 10.277, 16.045], [-6.659, 7.217, 16.032], [-8.857, 9.412, 16.045], [0.334, 5.504, 18.279], [-0.536, 2.443, 18.283], [-1.836, 7.672, 18.277], [-2.712, 4.625, 18.279], [-7.943, 5.913, 18.286], [-4.886, 6.794, 18.282], [-10.142, 8.111, 18.29], [-7.086, 8.977, 18.29], [2.513, 3.31, 18.288], [0.758, 3.717, 20.546], [-0.116, 0.659, 20.545], [-1.426, 5.9, 20.546], [-2.299, 2.843, 20.545], [-3.606, 8.081, 20.546], [-4.482, 5.025, 20.545], [-5.791, 10.266, 20.544], [-6.664, 7.208, 20.546], [-8.849, 9.394, 20.546], [2.065, 5.022, 21.59], [1.192, 1.965, 21.591], [-4.048, 3.274, 21.591], [-0.992, 4.149, 21.591], [-6.231, 5.457, 21.592], [-3.175, 6.331, 21.592], [-8.415, 7.641, 21.591], [-5.358, 8.514, 21.59], [-7.542, 10.699, 21.59], [0.323, 5.462, 22.875], [-0.55, 2.404, 22.875], [-1.859, 7.644, 22.875], [-2.733, 4.588, 22.875], [-7.973, 5.897, 22.875], [-4.916, 6.771, 22.875], [-10.157, 8.082, 22.874], [-7.1, 8.955, 22.875], [2.507, 3.278, 22.875], [0.765, 3.718, 24.159], [-0.108, 0.661, 24.158], [-1.418, 5.902, 24.159], [-2.292, 2.845, 24.159], [-3.601, 8.085, 24.159], [-4.475, 5.028, 24.159], [-5.784, 10.268, 24.159], [-6.658, 7.211, 24.16], [-8.842, 9.395, 24.159], [2.072, 5.024, 25.206], [1.199, 1.967, 25.204], [-4.042, 3.277, 25.206], [-0.985, 4.152, 25.206], [-6.224, 5.459, 25.206], [-3.168, 6.334, 25.206], [-8.408, 7.644, 25.206], [-5.35, 8.517, 25.205], [-7.535, 10.701, 25.204], [0.297, 5.445, 27.475], [-0.572, 2.39, 27.471], [-1.879, 7.614, 27.481], [-2.761, 4.567, 27.479], [-7.982, 5.863, 27.475], [-4.932, 6.738, 27.48], [-10.172, 8.06, 27.467], [-7.111, 8.927, 27.47], [2.488, 3.26, 27.467], [2.069, 5.026, 29.732], [1.204, 1.967, 29.722], [-4.043, 3.275, 29.758], [-0.99, 4.157, 29.741], [-6.218, 5.447, 29.753], [-3.168, 6.325, 29.76], [-8.398, 7.632, 29.728], [-5.342, 8.503, 29.744], [-7.53, 10.698, 29.726], [0.766, 3.714, 30.78], [-0.105, 0.661, 30.768], [-1.423, 5.898, 30.81], [-2.292, 2.84, 30.788], [-3.596, 8.076, 30.808], [-4.476, 5.018, 30.818], [-5.781, 10.261, 30.767], [-6.653, 7.199, 30.785], [-8.837, 9.392, 30.766]]}}], "notes_on_the_results": {"notes": ["in cell 1 the two interfaces together are rich in the semiconductor's anions, as the search could choose among a face's endings and add atoms; a real contact with fewer to draw on could have another barrier", "a negative interface energy may mean that the two crystals gain by reacting, or may come from where a free chemical potential was put in its range. The barrier is that of the arrangements found, and another search could give a different one", "the search could add or remove atoms at the chemical potentials given, as if from a reservoir, and the interface energy includes what that gained; had the two crystals been their only source, with pure elements left over, the same cells would give 1.56 J/m², or less if those elements reacted in turn"]}, "run_times": ["structure search with the learned potential PET-MAD, 3 runs (243 to 277 atoms): 1,329 to 2,180 s each on 16 vCPUs (AMD EPYC, Intel Xeon).", "r²SCAN relaxation in our DFT code, 2 runs (243 to 277 atoms): 318 to 1,046 s each on 60 vCPUs (AMD EPYC).", "r²SCAN single point in our DFT code (277 atoms): 1,398 s on 60 vCPUs (Intel Xeon).", "r²SCAN single point in our DFT code (243 atoms): 411 s on 60 vCPUs (Intel Xeon)."]}